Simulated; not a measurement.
{"formula": "NbFe4B2", "space_group": "Cmmm", "property": "optical response and colour of a metal", "method": {"name": "r²SCAN", "program": "dft", "known_error": "In our tests on 21 metals, its reflectance near 633 nm missed the measured one by 4 percentage points in the median, but by 19 to 28 in copper, TiN and AuAl₂, and in an earlier test by 38 in VN."}, "notes": ["The spectrum is that of independent particles, without local fields or spin–orbit coupling. The free electrons' damping isn't calculated, but taken as 0.1 eV. The transitions between bands are smeared by 0.1 eV, and their lifetimes, which would smooth peaks and dips, are left out.", "A reflectance is a flat surface's at normal incidence, and the colour is that of its mirror reflection in daylight. They and ε are means over polarisations. The film is free-standing and has that mean ε, and the sunlight is AM1.5G. The sphere is far smaller than the wavelength, and a value for a range is a mean over photon energy.", "These are the figures of the magnetic order that is given, and can change much with that order. The plasma energy and colour can be far off if the moments are false.", "The lowest plasmon is taken as the first energy at which ε₁ rises through zero with an ε₂ under 2, or under 5 if that zero is sharp. The strongest peak of energy loss can lie far higher. Over 8 eV ε₁ often grazes zero, so the plasmon can be many eV wide, and another zero could have counted. Its energy hasn't been tested against measurement.", "The remaining notes are on the crystal's structure and ground state.", "r²SCAN puts the magnetic metals Cr, Fe and Co too low in energy beside many of their compounds, so one that has been made can seem unstable, most of all where that element is among its competing phases.", "r²SCAN can give a metal moments that are too large, or that the real one lacks, and can choose the wrong order."], "structure": {"cell": {"a": 3.539, "b": 13.269, "c": 3.15}, "sites": [["Nb", "2a", 0, 0, 0], ["Fe", "4i", 0, 0.3255, 0], ["Fe", "4j", 0, 0.172, 0.5], ["B", "4j", 0, 0.435, 0.5]], "relaxed_in": "r²SCAN", "starting_structure": "a calculated one from the Alexandria database"}, "values": {"unscreened_plasma_energy_of_free_electrons_eV": 4.4, "least_unscreened_plasma_energy_over_polarisations_eV": 4.15, "polarisation_of_plasmon_and_onset": "none, as they are those of the mean ε", "lowest_plasmon_eV": 20.51, "interband_onset_eV": null, "reflectance_percent": {"450 nm": 52, "550 nm": 56, "633 nm": 59, "650 nm": 60}, "permittivity_at_633_nm": {"ε1": -4.2, "ε2": 22}, "interband_ε2": {"0.5 eV": 87, "0.75 eV": 65, "1 eV": 54, "1.25 eV": 37, "1.5 eV": 30, "2 eV": 21, "3 eV": 16, "5 eV": 8.7}, "plasmonic_quality_−ε1/ε2_at_633_nm": 0.2, "colour_CIELAB": {"L*": 80, "a*": 0, "b*": 4, "C*": 4}, "sunlight_absorbed_by_an_opaque_piece_percent": 37, "daylight_through_a_10_nm_film_percent": 22, "width_of_hyperbolic_range_eV": 0.0, "absorption_of_a_small_sphere_in_water_um2_per_um3": {"400 to 700 nm": 14, "700 to 1350 nm": 4.2}, "mean_interband_ε2_from_800_to_2500_nm": 52}, "ground_state": {"method": "r²SCAN", "program": "dft", "energy_above_hull_meV_per_atom": 74, "magnetic_order": "ferromagnetic"}, "notes_on_the_results": {"notes": ["The free electrons' plasma energy is 4.40 eV (4.6 along a, 4.1 along b and 4.4 along c). With the transitions between bands, the lowest plasmon lies at 20.51 eV, where the mean ε₁ rises through zero and ε₂, with the free electrons' part, is 0.81.", "The mean ε₂ of the transitions between bands is already over 1 at 0.3 eV, the lowest energy that is looked at, so no onset is given. A clear window, in which it stays under 1 just above the plasmon, is looked for only where the plasmon lies under 5 eV.", "At 633 nm, depending on the polarisation, it reflects 60% along a, 60% along b and 58% along c, a contrast of 2 points.", "The absorption of a small sphere of it in water has no strong, clear peak between 0.5 and 5 eV, but rises to 62 μm² per μm³ by 5 eV. The sphere's plasmon needs ε₁ near −3.5 and a small ε₂.", "From 2.71 eV to 2.84 eV, ε₁ is negative for one polarisation and positive for another, and that is the widest of several such stretches. But to count as hyperbolic it has to be larger in size than ε₂ in both, and no such range is 0.05 eV wide. Within that stretch it comes nearest at 2.76 eV, where ε is 0.24 + 16i along a, −1.6 + 17i along b and −2.0 + 16i along c."]}, "run_times": {"this_property": ["r²SCAN single point with independent-particle optics (7 atoms, 1,152 k-points, 288-point k-mesh for the optics, 99 bands, k·p interpolation between the k-points, spin-polarised): 25 s on 16 vCPUs (AMD EPYC)."]}}